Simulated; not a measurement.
{"formula": "Cs2BaPuO6", "space_group": "Fm-3m", "property": "effective masses", "method": {"name": "r²SCAN without spin–orbit coupling or phonons, as the bare bands' conductivity masses, averaged over each edge's carriers at 300 K", "program": "The DFT code and BoltzTraP2 26.3.1"}, "notes": ["The distance to the next band is the least at one k-point, among the states within 0.1 eV of the edge.", "Values are capped at 50 mₑ. A heavier mass is only rough, and the interpolation's noise can make it far too light.", "In reality an actinide's 5f bands are much changed by spin–orbit coupling and by correlation, which are left out, so the figures for any edge that is made of them are only a rough guide.", "The remaining notes are on the crystal's structure and ground state.", "The ground state's two gaps alone don't show whether spin–orbit coupling has inverted the bands.", "Where empty 5f levels set the gap, that in r²SCAN can be far narrower than a hybrid functional's, and we haven't tested it against measurement.", "With spin–orbit coupling a gap in r²SCAN is usually too narrow, unless the bands are inverted, so it needn't be nearer the real one than the gap without."], "caution": "Some of these results are doubtful; see the notes after them.", "values": {"electron_mass_mₑ": "over 50", "electron_density_of_states_mass_mₑ": 47, "effective_density_of_conduction_states_at_300_K_per_cm3": 8.1e+21, "conduction_bottom_at": "Γ", "distance_to_the_next_conduction_band_eV": 1.05, "hole_mass_mₑ": 2.4, "hole_density_of_states_mass_mₑ": 4.7, "effective_density_of_valence_states_at_300_K_per_cm3": 2.6e+20, "valence_top_at": "Γ", "distance_to_the_next_valence_band_eV": 0.0}, "structure": {"cell": {"a": 9.238}, "sites": [["Cs", "8c", 0.25, 0.25, 0.25], ["Ba", "4a", 0, 0, 0], ["Pu", "4b", 0.5, 0.5, 0.5], ["O", "24e", 0.2871, 0, 0]], "relaxed_in": "r²SCAN", "starting_structure": "a calculated one from the Alexandria database"}, "ground_state": {"method": "r²SCAN", "program": "dft", "energy_above_hull_meV_per_atom": 55, "magnetic_order": "none"}, "notes_on_the_results": {"notes": ["Electrons, whose edge lies at Γ: 3600 mₑ in all directions. Their density-of-states mass, with all bands and valleys, is 47.1 mₑ. At the edge's own wavevector, the next band lies 1.20 eV higher. Among the states within 0.1 eV of the edge, that vertical distance falls to about 1.05 eV.", "Three bands meet at the valence top, to within 5 meV.", "With spin–orbit coupling the conduction bottom is at L, so the electrons' masses may differ from these.", "The gap of these bands, 0.58 eV, is well under HSE06's with spin–orbit coupling, 1.90, so their edges may be other states than the real ones, or have other shapes."], "on_the_method": {"known_error": "We have no test on bands as narrow as its electrons', whose masses depend strongly on the functional, and whose real carriers often hop as small polarons."}}, "run_times": {"this_property": ["r²SCAN single point with band energies, 3 runs (10 atoms, 5×5×5 k-mesh): from 11 s (bands at 20 k-points) to 19 s (bands at 86 k-points) on 4 vCPUs (Intel Xeon), summing to 41 s.", "r²SCAN single point with band energies, 2 runs (10 atoms, 5×5×5 k-mesh, bands at 320 k-points): 18 to 44 s each on 16 vCPUs (Intel Xeon).", "BoltzTraP2, band interpolation and Boltzmann transport (10 atoms, 7 bands, 108 irreducible k-points): 6 s on 4 vCPUs (AMD EPYC).", "Together these used 20 vCPU-minutes."]}}